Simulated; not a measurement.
{"material": "amorphous Si₁₉Sb₆Te₅₁.₈Se₂₃.₂", "family": "chalcogenide glasses", "design": {"Ge": 0, "As": 0, "Sb": 6, "Si": 19, "Ga": 0, "chalcogens": {"Te": 69, "Se": 31}}, "nominal_atomic_percent": {"Si": 19, "Sb": 6, "Te": 51.75, "Se": 23.25}, "method": "One small cell of this glass, which a learned potential quenched from the melt. r²SCAN-D3 in the DFT code relaxed the atoms without spin, in a cell whose volume the potential had set, and HSE06 was run on the result. A gap lies between a cell's highest filled and lowest empty levels at Γ. The gap without tail states leaves about four orbitals per hundred atoms out of each band. The formation energy is from the elements' crystals, with no correction. The quench is many orders of magnitude faster than any real melt's, and the glass has no hydrogen or pores, so a deposited film may be denser or lighter. This composition may crystallise or unmix when it is really melted. In tests r²SCAN-D3 lowered the potential's resting cells by 20 to 75 meV/atom, so the potential's structures are approximate. No glass with Sb and without Ge was compared with measurements. In such selenides this potential has given Sb four Se at 2.72 Å, where measured Ge–Ga–Sb–Se glasses have three at 2.58 Å, so this network may be its artefact.", "check_against_measurements": "None of these values has been checked against measurements.", "atoms_in_the_cell": {"Sb": 4, "Se": 18, "Si": 15, "Te": 40}, "shows_crystalline_order": false, "formation_energy_ev_per_atom": -0.104, "r2scan_gap_ev": 0.196, "r2scan_gap_without_tail_states_ev": 1.314, "hse06_gap_ev": 0.34, "hse06_gap_without_tail_states_ev": 1.722, "relaxation": {"converged": true, "steps": 19, "energy_change_ev": -2.567, "largest_force_left_ev_per_angstrom": 0.048}, "structure_from_the_learned_potential": {"cubic_cell_side_angstrom": 13.983, "positions_angstrom": {"Sb": [[11.939, 10.334, 5.231], [8.338, 9.991, 8.264], [6.185, 6.544, 8.188], [8.829, 1.868, 3.786]], "Se": [[11.073, 13.834, 11.428], [7.996, 1.989, 11.704], [13.395, 9.186, 7.16], [5.645, 0.524, 9.172], [6.906, 3.988, 8.078], [8.125, 4.874, 13.585], [4.729, 10.816, 1.318], [2.681, 4.843, 3.155], [6.167, 5.222, 4.739], [3.395, 3.375, 6.77], [10.784, 11.001, 8.914], [2.309, 9.037, 3.123], [7.824, 12.044, 11.015], [5.928, 8.899, 4.412], [1.051, 11.452, 0.423], [9.286, 0.455, 8.487], [5.604, 6.774, 1.701], [4.047, 11.837, 5.003]], "Si": [[3.5, 0.054, 9.815], [2.635, 9.922, 1.043], [9.748, 12.723, 9.936], [12.795, 0.29, 3.892], [2.747, 5.362, 7.722], [6.748, 0.12, 11.161], [5.699, 10.575, 5.971], [9.846, 1.51, 10.432], [4.938, 4.895, 2.832], [5.64, 3.573, 6.244], [0.644, 9.974, 12.687], [2.803, 2.704, 2.324], [4.264, 10.158, 3.464], [6.076, 5.874, 13.623], [0.289, 7.251, 6.4]], "Te": [[8.117, 0.196, 1.638], [10.39, 4.224, 6.272], [12.797, 0.614, 1.36], [11.098, 3.636, 9.975], [0.045, 12.155, 4.536], [9.617, 6.771, 0.531], [8.004, 7.128, 10.311], [1.117, 2.31, 0.522], [4.37, 4.133, 13.031], [0.287, 1.179, 8.895], [8.919, 10.273, 2.642], [10.597, 0.116, 5.138], [3.981, 5.861, 9.845], [2.189, 2.052, 10.702], [1.151, 10.783, 10.384], [12.196, 9.339, 12.858], [2.351, 8.175, 13.236], [12.487, 8.688, 3.012], [9.169, 8.219, 6.128], [2.803, 7.377, 6.213], [5.17, 9.78, 8.276], [12.436, 7.348, 10.985], [12.058, 3.435, 12.563], [0.131, 2.22, 4.844], [2.148, 13.501, 7.741], [9.933, 5.485, 3.843], [8.327, 9.164, 0.166], [13.407, 6.403, 4.193], [10.863, 3.394, 2.273], [0.235, 5.337, 8.084], [5.185, 13.908, 13.09], [3.527, 12.14, 11.484], [2.443, 0.932, 4.056], [5.972, 7.915, 12.05], [10.506, 6.5, 7.831], [7.801, 11.922, 6.231], [10.292, 12.486, 1.6], [6.236, 1.309, 5.379], [5.28, 2.704, 1.496], [13.867, 5.521, 12.472]]}}, "structure_relaxed_by_dft": {"cubic_cell_side_angstrom": 13.983, "positions_angstrom": {"Sb": [[11.794, 10.282, 5.825], [8.442, 9.649, 8.69], [6.386, 6.114, 8.126], [8.747, 2.358, 2.572]], "Se": [[11.178, 13.805, 11.639], [8.02, 2.017, 10.942], [13.608, 9.279, 7.451], [5.726, 0.026, 8.556], [6.735, 3.526, 7.729], [8.006, 4.886, 0.151], [4.86, 11.195, 1.508], [2.304, 4.992, 3.074], [5.829, 5.324, 4.72], [3.124, 3.42, 6.671], [11.07, 10.633, 9.456], [2.433, 9.472, 3.336], [7.972, 12.082, 10.933], [6.159, 8.975, 4.388], [1.289, 11.869, 0.532], [9.93, 0.13, 8.387], [5.199, 6.919, 1.652], [4.532, 11.91, 5.291]], "Si": [[3.602, 13.653, 9.311], [2.775, 10.279, 1.222], [10.108, 12.525, 10.069], [12.413, 0.477, 3.805], [2.832, 5.432, 7.729], [6.814, 0.067, 10.618], [6.056, 10.445, 6.181], [10.128, 1.356, 10.291], [4.564, 5.088, 2.863], [5.318, 3.442, 5.966], [0.741, 10.287, 12.934], [2.371, 2.798, 2.385], [4.512, 10.365, 3.613], [5.998, 5.881, 13.741], [0.438, 7.336, 6.585]], "Te": [[8.372, 0.315, 0.614], [10.384, 3.575, 6.246], [12.653, 0.676, 1.246], [11.648, 3.314, 9.972], [13.389, 12.177, 4.22], [9.502, 6.862, 1.027], [8.24, 6.446, 10.256], [0.764, 2.551, 0.507], [4.483, 4.025, 13.053], [0.323, 0.989, 8.831], [8.827, 10.752, 2.78], [9.962, 0.768, 4.577], [4.121, 5.897, 9.819], [2.445, 1.397, 10.685], [0.959, 11.167, 10.557], [12.341, 9.561, 13.214], [2.459, 8.509, 13.443], [12.596, 8.851, 3.538], [9.404, 8.007, 6.523], [2.919, 7.422, 6.155], [5.37, 9.398, 8.333], [12.922, 7.683, 11.285], [11.34, 4.093, 12.703], [13.717, 2.29, 4.97], [1.994, 13.254, 7.416], [9.676, 5.18, 3.987], [8.023, 9.204, 0.586], [13.038, 6.411, 4.717], [11.23, 3.764, 2.13], [0.366, 5.463, 8.294], [5.049, 0.088, 12.388], [3.668, 11.676, 11.001], [2.142, 1.073, 4.172], [6.339, 7.731, 12.078], [10.468, 5.911, 8.037], [8.252, 11.562, 6.565], [10.303, 12.431, 1.123], [5.746, 1.447, 4.529], [4.964, 2.758, 1.724], [13.662, 5.534, 12.861]]}}, "run_times": ["a learned potential's quench at 0.5 K/ps in LAMMPS, 4 melts to a run, 4 runs (400 atoms): 5,514 to 6,146 s each on 4 vCPUs (AMD EPYC).", "a learned potential's quench of 6 small cells in LAMMPS (77 atoms): 187 s on 4 vCPUs (AMD EPYC).", "r²SCAN-D3 relaxation, 6 runs (77 to 82 atoms): 105 to 981 s each on 16 vCPUs (AMD EPYC, Intel Xeon).", "r²SCAN-D3 single point, 6 runs (77 to 82 atoms): 13 to 35 s each on 16 vCPUs (AMD EPYC, Intel Xeon).", "HSE06 single point, 6 runs (77 to 82 atoms): 43 to 91 s each on 16 vCPUs (Intel Xeon)."]}